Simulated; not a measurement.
{"formula": "LiMgPO4", "space_group": "Pnma", "property": "relaxed structure and ground state", "method": {"name": "r²SCAN+D3", "program": "dft", "in_general": "The crystal is relaxed with density functional theory in a plane-wave PAW code, using r²SCAN+D3, with spin. That is r²SCAN, a meta-GGA functional, with the D3(BJ) correction for dispersion forces. DFT starts from a learned potential's guess (PET-MAD or PET-OMat) where that lies near the starting structure, and from the starting structure too where the guess goes far. A few collinear magnetic orders are tried wherever a moment survives, and the relaxation keeps the starting symmetry unless such an order lowers it. All this is at 0 K, for perfectly ordered crystals, without zero-point energy, spin–orbit coupling or a Hubbard U. D3 adds an attraction between pairs of atoms, whose strength goes by their elements and their numbers of neighbours. It is used with Becke–Johnson damping and without its three-body term. D4 has one, but its pair terms differ too, since they depend on charges and have other fitted numbers. In the binding between layers, chains or molecules, that difference outweighed the triples in about half of 38 crystals that we compared. For some elements the pairs' strength can change abruptly with the number of neighbours, which put steps of up to 75 meV per atom in the energies of their measured crystals as we scaled the cells. Such steps turned up with Cr, Mn, Fe, Co, Ni, Ge, Mo, Tc, Ru, Pd, In, Sn, W, Re, Tl and Pb, though seldom with some of them."}, "structure": {"cell": {"a": 10.059, "b": 5.857, "c": 4.655}, "sites": [["Li", "4a", 0, 0, 0], ["Mg", "4c", 0.223, 0.25, 0.4813], ["P", "4c", 0.4063, 0.25, 0.9156], ["O", "4c", 0.0489, 0.25, 0.7034], ["O", "4c", 0.4005, 0.25, 0.2423], ["O", "8d", 0.1656, 0.5423, 0.2776]], "relaxed_in": "r²SCAN+D3", "starting_structure": "a measured one from the Crystallography Open Database", "before_relaxation": {"space_group": "Pnma", "cell": {"a": 10.147, "b": 5.909, "c": 4.692}, "sites": [["Li", "4a", 0, 0, 0], ["Mg", "4c", 0.2217, 0.25, 0.482], ["P", "4c", 0.4048, 0.25, 0.9169], ["O", "4c", 0.0463, 0.25, 0.6986], ["O", "4c", 0.3983, 0.25, 0.241], ["O", "8d", 0.1664, 0.5442, 0.2804]]}}, "values": {"volume_Å3_per_atom": 9.8, "density_g_per_cm3": 3.06, "formation_energy_eV_per_atom": -2.816, "band_gap_eV": 6.59, "least_direct_gap_eV": 6.59, "magnetic_order": "none"}, "measured": ["Measured at an unlisted temperature: a = 10.147 Å, b = 5.909 Å and c = 4.692 Å (Journal of Crystallographic and Spectroscopic Research 12, 99, 1982; COD 1530053). The relaxed volume is 2.5% smaller. In the measured cell, the relaxed fractional coordinates put every atom within 0.04 Å of its measured place."], "notes_on_the_results": {"notes": ["Relaxed LiMgPO₄: space group Pnma, 28 atoms in the primitive cell, 9.80 Å³ per atom, 3.06 g/cm³", "Neighbours: Li has 6 O (2 at 2.07, 2 at 2.12 and 2 at 2.14 Å) [LiO₆ octahedron, angles 72 to 108°]. Mg has 6 O at 2.03 to 2.15 Å [MgO₆ octahedron, angles 69 to 114°]. P has 4 O (1 at 1.52, 1 at 1.54 and 2 at 1.55 Å). O1 has 1 P at 1.54 Å, 1 Mg at 2.03 Å and 2 Li at 2.07 Å. O2 has 1 P at 1.52 Å, 1 Mg at 2.10 Å and 2 Li at 2.14 Å. O3 has 1 P at 1.55 Å, 2 Mg at 2.04 and 2.15 Å and 1 Li at 2.12 Å. The shortest Li–Li distance is 2.93 Å, Li–Mg 3.15 Å and Mg–Mg 3.78 Å.", "Formation energy: −2.816 eV per atom, from bcc Li (space group Im-3m), hcp Mg (space group P6_3/mmc), black P (space group Cmce; measured enthalpies start from red P or else from white P, which lies higher) and O₂ molecules.", "Magnetism: no moments survive from a start with parallel spins.", "Band gap (r²SCAN+D3): 6.59 eV, direct, at Γ."]}, "run_times": {"this_calculation": ["The learned potential PET-MAD, first guess at the structure, which DFT may not use (28 atoms): 13 s on 4 vCPUs (AMD EPYC).", "r²SCAN+D3 single point (28 atoms, 36 k-points, spin-polarised): 55 s on 4 vCPUs (Intel Xeon).", "r²SCAN+D3 single point (28 atoms, 144 k-points): 7 s on 16 vCPUs (AMD EPYC).", "r²SCAN+D3 relaxation (28 atoms, 36 k-points, 7 steps): 5 s on 16 vCPUs (AMD EPYC).", "r²SCAN+D3 single point with band energies (28 atoms, 36 k-points, bands at 72 k-points): 20 s on 16 vCPUs (AMD EPYC).", "r²SCAN+D3 single point with band energies (28 atoms, 36 k-points, bands at 4 k-points): 6 s on 4 vCPUs (AMD EPYC).", "s-dftd3, D3 dispersion energies at several volumes (28 atoms): 1 s on 4 vCPUs (AMD EPYC).", "Together these used 14 vCPU-minutes."]}}